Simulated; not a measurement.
{"formula": "MgIn", "space_group": "P4/mmm", "property": "surface energy and work function", "of": {"face": "(1 0 0)", "termination": "half a plane of In, with Mg at 1.61 Å beneath it as cut"}, "method": {"name": "r²SCAN on a slab", "program": "dft", "known_error": "In our r²SCAN tests, work functions were 0.2 eV too low on average and up to 0.7 (37 faces of 16 crystals), and five elements' mean surface energies within 21% of measurement; compounds' are untested."}, "notes": ["The surface stress is rough: in our test on one face of a metal, it went from 0.8 to 1.9 N/m with the mesh and the thickness.", "The cut leaves half of one plane on each side, and a face that ends in a whole plane can have very different values.", "The cut breaks 28.4 Mg–In (3.16 Å), 7.1 In–In (3.22 Å) and 7.1 Mg–Mg (3.22 Å) bonds per nm², for the two new faces together.", "The slab is bare and stoichiometric. A learned potential (PET-OMat) chose its cut and starting positions, from which r²SCAN relaxed it. A reconstruction may have been missed, and no other thickness was tried."], "values": {"surface_energy_J_per_m2": 0.63, "work_function_eV": 3.92, "tensile_surface_stress_averaged_over_directions_N_per_m": 0.7, "outer_atoms_move_out_from_slab_middle_A": {"In": -0.14}}, "structure": {"cell": {"a": 3.218, "c": 4.38}, "sites": [["Mg", "1a", 0, 0, 0], ["In", "1d", 0.5, 0.5, 0.5]], "relaxed_in": "r²SCAN", "starting_structure": "a measured one from the Crystallography Open Database", "slab": {"atoms": 20, "thickness_A": 16.1, "surface_cell": {"a": 3.22, "b": 8.76, "gamma": 90.0}}}, "ground_state": {"method": "r²SCAN", "program": "dft", "energy_above_hull_meV_per_atom": 0, "magnetic_order": "none"}, "notes_on_the_results": {"notes": ["Another cut of this face gives 0.69 J/m², as the mean of its two sides.", "Another cut of this face gives 0.65 J/m²."]}, "run_times": {"this_property": ["The learned potential PET-OMat, first guess at the structure, which DFT may not use (2 atoms): 7 s on 4 vCPUs (Intel Xeon).", "The learned potential PET-OMat, screening and relaxations of candidate slabs, 3 runs (at most 112 atoms): from 12 s (1 face) to 42 s (12 faces) on 16 vCPUs (Intel Xeon), summing to 68 s.", "r²SCAN relaxation in a fixed cell, 5 runs (cell with vacuum): from 11 s (12 atoms, 84 k-points, 4 steps) to 22 s (20 atoms, 60 k-points, 5 steps) on 16 vCPUs (AMD EPYC), summing to 85 s.", "r²SCAN relaxation in a fixed cell (8 atoms, 144 k-points, cell with vacuum, 4 steps): 24 s on 4 vCPUs (AMD EPYC).", "r²SCAN single point, 4 runs (cell with vacuum): from 11 s (12 atoms, 170 k-points) to 26 s (20 atoms, 119 k-points) on 16 vCPUs (AMD EPYC), summing to 73 s.", "r²SCAN single point, 7 runs: from 8 s (2 atoms, 4,335 k-points) to 44 s (10 atoms, 221 k-points, cell with vacuum) on 4 vCPUs (AMD EPYC), summing to 2.6 min.", "Together these used 73 vCPU-minutes.", "These runs were for 6 cuts of its faces together."]}}